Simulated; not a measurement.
{"formula": "Sr2MnAs2", "space_group": "Cmc2_1", "property": "magnetocrystalline anisotropy and orbital moments", "method": {"name": "r²SCAN with spin–orbit coupling, in the projected form, by second variation, without the spins' canting", "program": "dft", "known_error": "On insulators with first-row d³ or high-spin d⁵ ions in our tests, it missed the measured anisotropy by up to 0.35 meV per magnetic atom. On eight of those in the DFT code, second variation missed by up to 0.13 meV, which was half of that crystal's measured value, and gave the wrong sign for one with a tiny anisotropy. r²SCAN has no unique form for spins that can tilt. On 60 random magnets with small cells, in the DFT code but with older PAW data and coarser k-meshes, the spin–orbit part in its multicollinear form, which we trust less, differed from the projected form's by a median of 21%, and had the other sign for 6."}, "notes": ["The anisotropy is for 0 K, and includes the dipolar energy. We haven't tested the orbital moments against measurements.", "The remaining notes are on the crystal's structure and ground state.", "Without a U, the gap in r²SCAN+rVV10 of a compound with moments on an open d shell can be several times too narrow.", "r²SCAN+rVV10 can choose the wrong magnetic order, or give one to a crystal that really has none."], "values": {"anisotropy_constant_MJ_per_m3": 0.05, "anisotropy_energy_meV_per_magnetic_atom": 0.043, "easy_axis": "c", "hard_axis": "[1 0 0]", "direction_is_clear_of_the_known_error": false, "orbital_moments_μB": {"spins along c": {"Mn": 0.016}, "spins along [−0.05 1 0]": {"Mn": 0.015}}}, "structure": {"cell": {"a": 4.381, "b": 16.421, "c": 7.649}, "sites": [["Sr", "4a", 0, 0.0361, 0], ["Sr", "4a", 0, 0.2063, 0.331], ["Mn", "4a", 0, 0.4076, 0.1433], ["As", "4a", 0, 0.1663, 0.7215], ["As", "4a", 0, 0.44, 0.7976]], "relaxed_in": "r²SCAN+rVV10", "starting_structure": "a calculated one from the Alexandria database"}, "ground_state": {"method": "r²SCAN+rVV10", "program": "dft", "energy_above_hull_meV_per_atom": 30, "magnetic_order": "antiferromagnetic"}, "notes_on_the_results": {"notes": ["In the calculated order, spins are opposed in all of the Mn–Mn pairs at 4.38 Å and in all at 4.88 Å. The real crystal's pattern can be another.", "Spin–orbit coupling is added to the collinear state by second variation. In r²SCAN the spin moments within atomic spheres are Mn ±4.14 μB. Without spin–orbit coupling, and on a rough k-mesh, the gap is about 1.4 eV.", "The easiest direction comes out as c. Spins along [−0.05 1 0] cost 0.043 meV per magnetic atom more, and along [1 0 0], the hardest, 0.192. The barrier between the first two is K = 0.050 MJ/m³, to within about 0.003 from the k-points and their smearing. K is less than semilocal functionals usually miss by in an insulator, so which direction is easier isn't settled. The order has less symmetry than the crystal, and this is for the domain whose spins are reversed by the shortest step along [1 −1 0] and kept by that along [110].", "In meV per magnetic atom, the energy along [−0.05 1 0] less that along c is made of +0.045 from spin–orbit coupling in second variation and −0.002 from the dipolar fields between the atoms (without a sample's shape). Half the change in each element's spin–orbit energy is Sr +0.010, Mn +0.017, As +0.017. That splits what two elements cause together equally between them, and would add up to the first part if second order were exact.", "Orbital moments are means over a site's atoms, projected on orthogonalised (Löwdin) atomic orbitals, in second variation, and positive where parallel to the atom's spin.", "The dipolar part is summed over the spin density of the run without spin–orbit coupling. It leaves out each atom's field on itself, taking an atom to be all the points that lie nearest to it.", "In its projected form, r²SCAN sees the spin density only along the direction that is being tested, so a tilt of the spins away from that direction has no exchange field. Symmetry lets the spins cant when they lie along some of these directions. The projected form leaves out the energy of that canting, which can exceed the whole anisotropy, and reverse its sign. Second variation in the multicollinear form, which includes canting but can also give an ion a false anisotropy, above all one of spin ½, would make the whole energy along [−0.05 1 0] less that along c +0.048 meV per magnetic atom, in place of +0.043.", "The finest k-mesh has 216 points, with a smearing of 0.05 eV. The directions are compared by their free energies at that smearing. The PAW data and the cutoff, of 528 eV, are the defaults of the DFT code.", "The remaining notes are on the crystal's structure and ground state.", "The crystal lies 30 meV per atom above another structure of this formula, one from Alexandria in space group Ibam."]}, "run_times": {"this_property": ["r²SCAN single point (20 atoms, 3×3×3 k-mesh, spin-polarised): 15 s on 8 vCPUs (Intel Xeon).", "NumPy and SciPy, dipolar sum over the spin density: 7 s on 8 vCPUs (Intel Xeon).", "r²SCAN single point with force-theorem magnetic anisotropy, continued from the converged state, 2 runs (20 atoms, 3×3×3 k-mesh, 6×6×6 k-mesh for the non-self-consistent bands, spin-polarised): 4.8 to 5.4 min each on 8 vCPUs (Intel Xeon).", "Together these used 84 vCPU-minutes."]}}